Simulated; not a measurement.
{"formula": "Y4ZnGa3", "space_group": "Pmm2", "property": "plasma frequency and Fermi velocity", "method": {"name": "r²SCAN", "program": "The DFT code and BoltzTraP2 26.3.1", "known_error": "In our tests on 28 metals, its plasma frequencies missed the measured ones by 13% in the median and were mostly too high, most of all in the magnets Fe and FeSn, at 1.7 and 2.6 times the measured."}, "notes": ["BoltzTraP2 interpolated the bands from 1296 irreducible k-points. The sums over the Fermi surface are at 300 K, without spin–orbit coupling. The plasma frequency is Drude's, unscreened. All electrons are taken to have one mean free path λ, which isn't calculated. Correlations that make electrons heavier are left out.", "These are the figures of the magnetic order that is given, and can change much with that order."], "caution": "The crystal's structure or ground state is in some doubt; see the notes after the results.", "structure": {"cell": {"a": 4.12, "b": 4.222, "c": 10.986}, "sites": [["Y", "1a", 0, 0, 0], ["Y", "1b", 0, 0.5, 0.499], ["Y", "1c", 0.5, 0, 0.2809], ["Y", "1d", 0.5, 0.5, 0.7822], ["Zn", "1a", 0, 0, 0.7117], ["Ga", "1b", 0, 0.5, 0.2131], ["Ga", "1c", 0.5, 0, 0.5639], ["Ga", "1d", 0.5, 0.5, 0.0684]], "relaxed_in": "r²SCAN", "starting_structure": "a calculated one from the Alexandria database"}, "values": {"plasma_frequency_eV": 2.96, "rms_fermi_velocity_1e5_m_per_s": 3.48, "resistivity_times_mean_free_path_1e-16_ohm_m2": 20.6, "lowest_plasma_frequency_eV": 2.14, "highest_plasma_frequency_eV": 3.51, "resistivity_times_mean_free_path_along_best_axis_1e-16_ohm_m2": 14.7, "resistivity_times_mean_free_path_along_worst_axis_1e-16_ohm_m2": 40.0, "spin_polarisation_of_current_percent": 25}, "ground_state": {"method": "r²SCAN", "program": "dft", "energy_above_hull_meV_per_atom": 22, "magnetic_order": "ferromagnetic"}, "notes_on_the_results": {"notes": ["The plasma frequency is 3.51 eV along b, 3.06 along a and 2.14 along c, with a root mean square of 2.96.", "The resistivity times λ is 14.7 × 10⁻¹⁶ Ω m² along b, 19.0 along a and 40.0 along c, with a harmonic mean of 20.6.", "The mean plasma frequency is 2.34 eV for the majority spin and 1.82 eV for the minority spin, which add in squares. In these sums the two spins have 0.41 and 0.25 states per eV and atom, with root-mean-square velocities of 3.50 and 3.46 × 10⁵ m/s. With one relaxation time, the current's spin polarisation is 25%, in favour of the majority spin.", "The remaining notes are on the crystal's structure and ground state.", "Another structure of this formula, one from the Materials Project in space group Imm2, lies 8 meV per atom below the crystal.", "DFT often gives a metal weak moments that the real one lacks, so this one's may not be real."]}, "run_times": {"this_property": ["r²SCAN single point with band energies, 8 runs (8 atoms, 432 k-points, spin-polarised): from 29 s (bands at 189 k-points) to 2.7 min (bands at 648 k-points) on 16 vCPUs, summing to 9.0 min.", "BoltzTraP2, band interpolation and Boltzmann transport, 4 runs (8 atoms, 18 bands): from 4 s (82 irreducible k-points) to 12 s (1,296 irreducible k-points) on 4 vCPUs (AMD EPYC), summing to 28 s.", "Together these used 2.4 vCPU-hours."]}}